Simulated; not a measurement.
{"material": "amorphous Sn₆₈In₁₈W₈Zn₆ oxide", "nominal_atomic_percent": {"In": 6.14, "O": 65.87, "Sn": 23.21, "W": 2.73, "Zn": 2.05}, "how_its_cells_were_made": "The learned potential PET-MAD-S 1.6 cooled 6 melts of about 99 atoms (starting temperature 3200 to 3600 K) at 70 to 79 K/ps, with its pressure corrected to DFT's, to 45% of their starting temperature, and then to 300 K in a few ps. VASP, in r²SCAN+rVV10 without spin, then relaxed each glass's atoms and volume at 0 K. Springs kept the hot anions from pairing. So fast a quench leaves more disorder than a real glass has, and the composition may really crystallise or unmix.", "cell": "Number 3 of 6. One cell's values scatter about the glass's.", "atoms_in_the_cell": {"In": 6, "O": 63, "Sn": 23, "W": 2, "Zn": 2}, "structure": {"method": "A learned potential's quench, last relaxed in r²SCAN+rVV10 by our DFT code.", "cubic_cell_side_angstrom": 10.748, "positions_angstrom": {"In": [[7.24, 8.57, 1.66], [9.87, 7.96, 10.68], [8.31, 9.01, 8.18], [10.52, 1.11, 6.85], [8.13, 2.5, 4.49], [7.69, 10.03, 4.95]], "O": [[0.31, 6.0, 3.07], [5.34, 10.58, 10.15], [1.23, 8.73, 7.31], [1.51, 3.99, 4.25], [5.7, 6.38, 5.75], [4.1, 5.19, 3.35], [2.7, 6.81, 4.62], [7.25, 4.86, 10.41], [0.55, 5.73, 6.14], [10.09, 10.31, 8.62], [8.93, 6.93, 1.55], [6.19, 2.52, 7.41], [8.84, 7.18, 9.05], [6.21, 7.47, 0.22], [3.18, 8.97, 8.9], [3.29, 10.38, 3.09], [9.61, 3.83, 0.54], [7.16, 3.17, 2.22], [9.46, 3.7, 3.13], [8.99, 0.8, 5.45], [7.37, 0.16, 8.33], [3.84, 8.8, 0.65], [6.04, 10.23, 1.94], [0.71, 6.48, 10.52], [0.91, 9.02, 10.6], [4.0, 6.51, 10.11], [1.75, 0.78, 8.18], [5.26, 7.86, 2.89], [5.33, 5.11, 8.39], [4.04, 2.41, 3.84], [9.36, 3.55, 5.81], [6.51, 5.58, 2.4], [1.18, 0.02, 5.58], [7.22, 1.68, 10.39], [2.76, 6.71, 1.62], [6.31, 7.97, 8.33], [6.68, 1.01, 3.97], [4.73, 0.15, 7.74], [0.29, 8.04, 5.03], [8.45, 9.59, 10.71], [6.33, 3.71, 4.77], [7.6, 5.23, 7.26], [10.71, 4.57, 8.57], [8.91, 1.13, 2.2], [2.41, 6.39, 7.53], [8.35, 8.91, 3.34], [9.38, 2.14, 8.29], [10.59, 1.34, 0.03], [1.18, 2.78, 6.59], [0.93, 1.51, 3.2], [5.05, 1.78, 1.69], [8.23, 8.5, 6.23], [2.47, 0.76, 0.47], [3.54, 0.89, 5.77], [4.54, 4.46, 1.01], [0.37, 9.06, 2.54], [3.24, 8.67, 5.94], [3.59, 3.95, 6.47], [2.35, 4.08, 9.38], [4.7, 2.38, 9.58], [8.87, 6.21, 4.42], [5.57, 9.53, 5.02], [1.35, 3.85, 1.43]], "Sn": [[5.01, 8.65, 9.66], [10.48, 2.39, 1.88], [1.26, 10.39, 3.64], [10.32, 4.8, 4.62], [2.16, 5.3, 2.88], [1.18, 0.1, 9.92], [4.14, 0.03, 1.12], [1.68, 4.53, 7.46], [2.64, 2.63, 5.23], [4.83, 6.47, 1.51], [0.59, 4.51, 10.44], [2.36, 7.64, 10.53], [4.27, 4.32, 9.84], [7.06, 6.19, 9.02], [4.77, 0.46, 4.22], [4.6, 7.68, 4.73], [8.88, 0.82, 9.71], [8.13, 4.89, 1.48], [7.01, 1.23, 1.63], [5.64, 4.42, 6.5], [2.79, 10.21, 7.13], [5.33, 3.7, 2.87], [9.9, 7.65, 3.39]], "W": [[5.81, 1.23, 8.65], [1.62, 7.43, 6.14]], "Zn": [[9.03, 3.92, 7.71], [7.68, 6.7, 5.82]]}}, "density": {"method": "The volume that VASP's r²SCAN+rVV10 gave after the learned potential's quench.", "known_error": "It was 4% from the measured density (root mean square) in 45 oxide glasses and dense films.", "g_per_cm3": 6.59}, "thermal_conductivity": {"method": "Calculated by the harmonic theory of Allen and Feldman, in r²SCAN+rVV10 without spin, by our plane-wave PAW DFT code. That relaxed the cell's atoms again at its volume, to 0.003 eV/Å, and found its force constants by perturbation theory, at 500 eV and Γ. They were interpolated to 4×4×4 wavevectors, with the long-ranged forces of the Born charges. A mode's diffusivity sums its couplings to the others by the heat flux, and we gave that sum's delta function a Gaussian's standard deviation of 1.1 meV, which is four spacings of the lower half of the modes. The modes have Bose–Einstein statistics, and the structure is frozen at every temperature. Anharmonicity, the long free paths of sound waves, any electrons' heat and a film's interfaces are left out.", "known_error": "It usually reads low, and it failed its check on films. For about 55 bulk oxide glasses at room temperature, it gave a median 0.8 of the measured value, and 0.65 to 1.1 for eight in ten. About a quarter of those were measured as diffusivities, which we multiplied by our own heat capacities. For 19 oxide and nitride films the median was 0.8 too, but that range was 0.5 to 1.6, and it predicted the changes between one laboratory's films no better than assuming none. In–Zn and In–Ga–Zn oxides read 0.45 to 0.75, and no oxide of Hf or Zr could be checked. Other temperatures are nearly unchecked, and the cold values can be much lower still, as Si₃N₄'s was at 100 K.", "cautions": ["Some of these results are doubtful; see the notes after them."], "at_300_k_w_per_m_k": 0.76, "along_x_y_and_z_at_300_k_w_per_m_k": [0.795, 0.756, 0.728], "by_temperature_w_per_m_k": {"100 K": 0.436, "150 K": 0.565, "200 K": 0.653, "250 K": 0.715, "300 K": 0.76, "400 K": 0.815, "500 K": 0.846, "600 K": 0.864}, "notes_on_the_results": {"cautions": ["In this cell, some interpolated modes away from Γ are imaginary, and are left out."]}}, "dielectric_response": {"method": "Perturbation theory in r²SCAN+rVV10 by our DFT code, on a shifted 2×2×2 mesh, with the ions' part from the harmonic modes at Γ. One soft mode can dominate that part in a cell.", "known_error": "These weren't themselves checked against measurements. In 356 oxide cells both constants were a median 2% above those of a method in VASP, whose static constant erred by about 25% against measured oxides. That one was 1.6 to 1.8 times too high for five of nine films with much La or Zr, and only 0.4 to 0.6 of the four highest measured constants, those of Nb₂O₅, SrTa₂O₆, LaLuO₃ and a bismuth borate.", "electronic_dielectric_constant": 4.3, "static_dielectric_constant": 18.2, "mean_born_charges_e": {"In": 3.38, "O": -2.09, "Sn": 4.14, "W": 5.9, "Zn": 2.26}}, "run_times": ["r²SCAN+rVV10 relaxation, perturbation theory with a field and Allen–Feldman sums in our DFT code (96 atoms): 648 s on 16 vCPUs (AMD EPYC)."]}